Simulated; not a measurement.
{"formula": "PbCu4(AsO4)3", "space_group": "P-1", "property": "magnetic ground state among collinear orders", "method": {"name": "r²SCAN+U (U = 3 eV on Cu)", "program": "dft", "known_error": "It can choose the wrong order, or give one to a crystal that really has none, and on three antiferromagnets of divalent Cu in our tests, r²SCAN with a U made the strongest coupling 1.3 to 1.9 times the measured one. Its competing phases and elements may have used any of our builds. Put on one zero, their energies agreed within 0.13 meV per atom in nine of ten, but about one magnetic run in fifty ended in another state."}, "notes": ["The moments are spins alone, and a site's is that within a sphere whose radius is about 0.4 of its atom's shortest bond.", "A label such as Cu1 counts that element's sites, in the structure's order.", "The values with spin–orbit coupling rest on a further run, with no atom moved and the spins started along c. All the others leave it out.", "In our tests on ten oxides and oxychlorides of divalent Cu, the gap in r²SCAN with a U missed measured ones by 0.4 eV on average, and was from 1.0 too narrow to 0.4 too wide.", "Where Cu is beyond divalent, the gap and the moments can be false: r²SCAN with a U gave both to LaCuO₃, whose films are paramagnetic metals (Wang et al., arXiv:2504.07369, 2025)."], "caution": "Some of these results are doubtful; see the notes after them.", "values": {"magnetic_order": "ferrimagnetic", "kind_of_order_is_decided_in_this_method": false, "net_moment_μB_per_formula_unit": 0.0, "site_moments_μB": {"Cu1": 0.71, "Cu2": -0.71, "Cu4": -0.73, "Cu5": 0.72, "O1": 0.04, "O2": 0.03, "O4": -0.06, "O6": 0.03, "O7": -0.05, "O10": 0.06, "O11": -0.06, "O12": 0.06}, "with_spin_orbit": {"sizes_of_spin_moments_μB": {"Cu": {"from": 0.01, "to": 0.73}}}, "without_it_on_the_same_k_points": {"sizes_of_spin_moments_μB": {"Cu": {"from": 0.01, "to": 0.73}}}, "list_of_orders": [{"order": "the ground state's order (spins opposed in all of the Cu1–Cu4 pairs at 3.27 Å, all of the Cu4–Cu5 pairs at 3.54 Å, all of the Cu2–Cu5 pairs at 3.65 Å and none of the Cu2–Cu4 pairs at 5.52 Å)", "energy_meV_per_magnetic_atom": -6.2}, {"order": "spins opposed in all of the Cu1–Cu4 pairs at 3.27 Å, all of the Cu4–Cu5 pairs at 3.54 Å, all of the Cu2–Cu5 pairs at 3.65 Å and all of the Cu2–Cu4 pairs at 5.52 Å", "energy_meV_per_magnetic_atom": -6.0}, {"order": "spins opposed in all of the Cu1–Cu4 pairs at 3.27 Å, all of the Cu4–Cu5 pairs at 3.54 Å, none of the Cu2–Cu5 pairs at 3.65 Å and none of the Cu2–Cu4 pairs at 5.52 Å", "energy_meV_per_magnetic_atom": -5.7}, {"order": "parallel spins", "energy_meV_per_magnetic_atom": 0}]}, "structure": {"cell": {"a": 5.223, "b": 8.38, "c": 11.424, "alpha": 89.99, "beta": 89.62, "gamma": 93.72}, "sites": [["Pb", "2i", 0.0012, 0.4569, 0.1703], ["Cu", "1a", 0, 0, 0], ["Cu", "1g", 0, 0.5, 0.5], ["Cu", "2i", 0.2371, 0.9634, 0.5211], ["Cu", "2i", 0.4619, 0.9192, 0.8195], ["Cu", "2i", 0.488, 0.289, 0.6688], ["As", "2i", 0.0187, 0.9008, 0.2669], ["As", "2i", 0.4626, 0.3369, 0.3909], ["As", "2i", 0.4619, 0.2712, 0.9486], ["O", "2i", 0.1333, 0.2834, 0.7376], ["O", "2i", 0.1737, 0.9728, 0.1441], ["O", "2i", 0.1972, 0.9671, 0.6897], ["O", "2i", 0.2205, 0.6061, 0.6173], ["O", "2i", 0.2275, 0.391, 0.9847], ["O", "2i", 0.2622, 0.891, 0.3632], ["O", "2i", 0.2901, 0.5052, 0.3899], ["O", "2i", 0.3153, 0.0845, 0.9177], ["O", "2i", 0.3295, 0.7527, 0.9422], ["O", "2i", 0.3647, 0.2327, 0.5121], ["O", "2i", 0.3728, 0.2411, 0.2673], ["O", "2i", 0.3807, 0.6593, 0.1742]], "relaxed_in": "r²SCAN+U (U = 3 eV on Cu)", "starting_structure": "a calculated one from the Materials Project"}, "ground_state": {"method": "r²SCAN+U", "program": "dft", "energy_above_hull_meV_per_atom": 0}, "notes_on_the_results": {"notes": ["By their coarse meshes of k-points, the list's energies can be several meV off.", "The lowest calculated mixture of competing phases rests on the fitted energy of Cu, with which that metal's compounds are usually off by 0.1 eV for each of its atoms, and seldom by over 0.3. Alloys and other metal-rich compounds of Cu are left out in r²SCAN+U, and one of them might lower the mixture.", "The magnetic order is undecided, since the lowest states are too close to rank with confidence. One of them has a net moment of 1.0 μB per formula unit, and the values are for another. Its opposed Cu moments are equal, as in an antiferromagnet, and it counts as ferrimagnetic only because no symmetry relates their sites. Spins are opposed in all of the Cu1–Cu4 pairs at 3.27 Å and in all at 3.53 Å.", "This is the lowest state found from 45 collinear starts. The list's distances and energies, per magnetic atom, are from rougher runs with fewer k-points, on the structure relaxed from parallel spins. With the full k-points, and relaxed only where that promised a gain, this state lies 6.2 meV per magnetic atom below parallel spins. Relaxing this order promised next to no gain, so its structure is the one to which the parallel start relaxed. The list leaves out further states, from −5.7 up. The atoms that count as magnetic here are 3/4 of the Cu.", "The electrons with a U may settle in several states, and this is the lowest that a search found in this cell."]}}